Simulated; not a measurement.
{"formula": "RhAu2Ga8", "space_group": "C2/m", "property": "optical response and colour of a metal", "method": {"name": "r²SCAN", "program": "dft", "known_error": "In our tests on 21 metals, its reflectance near 633 nm missed the measured one by 4 percentage points in the median, but by 19 to 28 in copper, TiN and AuAl₂, and in an earlier test by 38 in VN."}, "notes": ["The spectrum is that of independent particles, without local fields or spin–orbit coupling. The free electrons' damping isn't calculated, but taken as 0.1 eV. The transitions between bands are smeared by 0.1 eV, and their lifetimes, which would smooth peaks and dips, are left out.", "A reflectance is a flat surface's at normal incidence, and the colour is that of its mirror reflection in daylight. They and ε are means over polarisations. The film is free-standing and has that mean ε, and the sunlight is AM1.5G. The sphere is far smaller than the wavelength, and a value for a range is a mean over photon energy.", "The lowest plasmon is taken as the first energy at which ε₁ rises through zero with an ε₂ under 2, or under 5 if that zero is sharp. The strongest peak of energy loss can lie far higher. Over 8 eV ε₁ often grazes zero, so the plasmon can be many eV wide, and another zero could have counted. Its energy hasn't been tested against measurement."], "structure": {"cell": {"a": 18.702, "b": 3.976, "c": 5.392, "beta": 105.47}, "sites": [["Rh", "2a", 0, 0, 0], ["Au", "4i", 0.3235, 0, 0.3232], ["Ga", "4i", 0.1032, 0, 0.4012], ["Ga", "4i", 0.1319, 0, 0.9384], ["Ga", "4i", 0.2812, 0, 0.7597], ["Ga", "4i", 0.4826, 0, 0.2599]], "relaxed_in": "r²SCAN", "starting_structure": "a calculated one from the Alexandria database"}, "values": {"unscreened_plasma_energy_of_free_electrons_eV": 5.81, "least_unscreened_plasma_energy_over_polarisations_eV": 5.49, "polarisation_of_plasmon_and_onset": "in the direction in which the crystal conducts best", "lowest_plasmon_eV": 14.43, "interband_onset_eV": null, "reflectance_percent": {"450 nm": 68, "550 nm": 72, "633 nm": 73, "650 nm": 73}, "permittivity_at_633_nm": {"ε1": -19, "ε2": 27}, "interband_ε2": {"0.5 eV": 122, "0.75 eV": 80, "1 eV": 60, "1.25 eV": 44, "1.5 eV": 37, "2 eV": 26, "3 eV": 14, "5 eV": 5.4}, "plasmonic_quality_−ε1/ε2_at_633_nm": 0.71, "colour_CIELAB": {"L*": 88, "a*": 0, "b*": 4, "C*": 4}, "sunlight_absorbed_by_an_opaque_piece_percent": 26, "daylight_through_a_10_nm_film_percent": 17, "width_of_hyperbolic_range_eV": 0.0, "absorption_of_a_small_sphere_in_water_um2_per_um3": {"400 to 700 nm": 12, "700 to 1350 nm": 2.8}, "mean_interband_ε2_from_800_to_2500_nm": 64}, "ground_state": {"method": "r²SCAN", "program": "dft", "energy_above_hull_meV_per_atom": 99, "magnetic_order": "none"}, "notes_on_the_results": {"notes": ["The free electrons' plasma energy is 5.81 eV (6.1 along b, 5.8 at 46° from c and 5.5 at 30° from a). The plasmon is given for light polarised in the direction in which the crystal conducts best. With the transitions between bands, the lowest plasmon lies at 14.43 eV, where that polarisation's ε₁ rises through zero and ε₂, with the free electrons' part, is 0.73.", "For light polarised in the direction in which the crystal conducts best, the ε₂ of the transitions between bands is already over 1 at 0.3 eV, the lowest energy that is looked at, so no onset is given. A clear window, in which it stays under 1 just above the plasmon, is looked for only where the plasmon lies under 5 eV.", "At 633 nm, depending on the polarisation, the reflectance runs from 70 to 76%, a contrast of 7 points by the unrounded values.", "The absorption of a small sphere of it in water has no strong, clear peak between 0.5 and 5 eV, but rises to 93 μm² per μm³ by 5 eV. The sphere's plasmon needs ε₁ near −3.5 and a small ε₂."]}, "run_times": {"this_property": ["r²SCAN single point with independent-particle optics (11 atoms, 336 k-points, 168-point k-mesh for the optics, 145 bands, k·p interpolation between the k-points): 79 s on 16 vCPUs (Intel Xeon)."]}}